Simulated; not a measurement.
{"formula": "CuSnAs2", "space_group": "I-42d", "property": "Bader charges", "method": {"name": "r²SCAN, with Bader's analysis of the density", "program": "our DFT code", "known_error": "In our tests on over 100 crystals, our DFT code's and VASP's mean charges of an element differed by 0.01 e in the median, and by about 0.3 e at most, in perchlorates, where our DFT code's match a calculation with all the electrons."}, "notes": ["A Bader charge is not an oxidation state: in a salt it's usually smaller, and in an alloy it also counts how the atoms share the space.", "Our own script averages the atoms' charges, and gives any maximum of the density on a bond between two like atoms of a non-metal or metalloid to those atoms.", "Electrons between the atoms, as in an electride, count as an atom's unless the density has a maximum there.", "The values leave out spin–orbit coupling."], "structure": {"cell": {"a": 5.748, "c": 11.533}, "sites": [["Cu", "4a", 0, 0, 0], ["Sn", "4b", 0, 0, 0.5], ["As", "8d", 0.2076, 0.25, 0.125]], "relaxed_in": "r²SCAN", "starting_structure": "a calculated one from the Alexandria database"}, "values": {"mean_charges_e": {"Cu": 0.22, "Sn": 0.74, "As": -0.48}, "mean_basin_volumes_Å3": {"Cu": 15.8, "Sn": 25.0, "As": 27.2}}, "ground_state": {"method": "r²SCAN", "program": "our DFT code", "energy_above_hull_meV_per_atom": 41, "magnetic_order": "none"}, "run_times": {"this_property": ["Our DFT code, r²SCAN single point with Bader charges (8 atoms, 432 k-points): 29 s on 4 vCPUs (AMD EPYC)."]}}